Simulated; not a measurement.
{"formula": "CaCF", "space_group": "C2/m", "property": "refractive index and optical absorption", "method": {"name": "r²SCAN by independent particles, moved to HSE06's gap, without excitons, local fields, phonons or spin–orbit coupling", "program": "dft", "known_error": "In our tests on 54 crystals with direct gaps over 1.2 eV, it missed the refractive index measured below the gap by 3% on average, while Abbe numbers were about a quarter too high, and absorption near the edge was often only half the measured."}, "notes": ["Local fields, which are strong in a molecule or a molecular ion, would lower the index most along its bonds, and can halve the birefringence.", "The onsets rest on HSE06's gap, which is too narrow in such halides, and leave out excitons, which lower a real edge and so take back part of that error. In our tests on five, that gap lay from 1.5 eV under the measured edge of absorption to 0.3 above it.", "Coordinates of k are in the reciprocal axes of the conventional cell.", "The remaining notes are on the crystal's structure and ground state.", "The gap in r²SCAN is typically 20 to 30% too narrow, by our tests."], "structure": {"cell": {"a": 5.716, "b": 5.266, "c": 5.98, "beta": 104.76}, "sites": [["Ca", "4i", 0.1986, 0, 0.2759], ["C", "4g", 0, 0.3811, 0], ["F", "4h", 0, 0.2447, 0.5]], "relaxed_in": "r²SCAN", "starting_structure": "a calculated one from the Alexandria database"}, "values": {"refractive_index_at_long_wavelengths": 1.76, "electronic_permittivity": 3.11, "refractive_index_at_589_nm": 1.8, "refractive_index_at_589_nm_by_polarisation": {"nearly perpendicular to the ab plane": 1.68, "at 5° from a": 1.75, "along b": 1.96}, "birefringence_at_long_wavelengths": 0.241, "birefringence_at_589_nm": 0.275, "abbe_number": 30, "onset_of_direct_absorption_at_1_per_μm_eV": 4.68, "onset_above_band_gap_eV": 0.21, "onset_of_direct_absorption_at_10_per_μm_eV": 4.95, "direct_absorption_at_589_nm_per_μm": 0, "efficiency_of_an_ideal_solar_cell_0.5_μm_thick_by_direct_absorption_percent": 0.0}, "ground_state": {"method": "r²SCAN", "program": "dft", "energy_above_hull_meV_per_atom": 72, "magnetic_order": "none"}, "notes_on_the_results": {"notes": ["Every transition is moved up by 0.82 eV, which makes the least direct gap 4.68 eV, as in HSE06. The band gap in HSE06 is 4.47 eV, and without phonons nothing is absorbed between the two.", "The transition across r²SCAN's least direct gap, at the zone-boundary point k = (0, 0, 0.5), is allowed: its Kane energy 2|p|²/m is 2.49 eV, as a mean over polarisations.", "Some polarisation reaches 1 per μm at 4.68 eV, and at 6.33 eV all of them do, a spread of 1.65 eV. The first polarisation lies along b and the last perpendicular to the ab plane, 90° apart.", "Up to 12 eV, the mean ε₂, smoothed by 0.1 eV, has peaks of 1.5 at 5.8 eV, 4.9 at 6.6 eV and 3.9 at 9.4 eV."]}, "run_times": {"this_property": ["HSE06 single point with band energies, 2 runs (6 atoms, 60 k-points): 6 s (bands at 1 k-point) and 14 s (bands at 3 k-points) on 16 vCPUs (Intel Xeon).", "r²SCAN single point with independent-particle optics (6 atoms, 192 k-points, 51 bands, k·p interpolation between the k-points): 33 s on 4 vCPUs (Intel Xeon).", "r²SCAN single point with independent-particle optics (6 atoms, 192 k-points, 1 k-point for the optics, 22 empty bands): 10 s on 4 vCPUs (Intel Xeon).", "Together these used 8.2 vCPU-minutes."]}}